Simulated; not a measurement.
{"formula": "KAuCl4", "space_group": "P2_1/c", "property": "orbital make-up of the electronic states", "method": {"name": "r²SCAN+rVV10, with Löwdin's projections of the states", "program": "our DFT code", "known_error": "In our tests on 61 crystals, our DFT code and VASP agreed within 0.05 eV on a centre and 1 point on a share nine times in ten, but another choice of orbitals often changes a share by 10 to 60% of itself, and typically moves a centre by 0.1 eV, or by 0.3 for an early metal's d and 0.7 for a metal's p."}, "notes": ["Our DFT code projects the states on free atoms' orbitals, made orthogonal by Löwdin's method, and our own script averages over energy, so counts and shares are approximate.", "A shell's centre is the mean energy of the middle 80% of its filled states, over all its element's atoms, and its marks are the means around their 10% and 90% points. Its count includes its share of the bonds, so a formally empty shell has one too.", "Energies are from the valence-band top, and states are counted down to −12 eV, or −17 for K 3p and Cl 3p. A shell may have gaps between its marks, so its centre is a mean and needn't be a level. Weight in a distant band can pull a mark far out, and the centre too.", "The shares of the highest filled and the lowest empty state are means over any states that are degenerate with them. Those within 0.3 eV can differ, since a flatter band nearby can outweigh that state.", "The rest of the states lies in shells that aren't named, such as most elements' outer s, or in no orbital, as between the atoms. Most metals' empty p shells aren't projected on, so their neighbours' counts and shares take in part of that weight.", "These states are calculated without spin–orbit coupling, which would split Au 5d.", "The remaining notes are on the crystal's structure and ground state.", "In our tests on compounds of Rh, Ir, Pd, Pt or Au with oxygen or a halogen, the gap in r²SCAN+rVV10 was typically 30 to 50% narrower than HSE06's, which may itself be too wide."], "values": {"filled_shells": {"K 3p": {"electrons_per_atom": 6.0, "centre_eV": -11.46, "lower_mark_eV": -11.5, "upper_mark_eV": -11.4}, "Au 5d": {"electrons_per_atom": 9.0, "centre_eV": -3.66, "lower_mark_eV": -5.4, "upper_mark_eV": -0.9}, "Cl 3p": {"electrons_per_atom": 5.4, "centre_eV": -1.73, "lower_mark_eV": -4.5, "upper_mark_eV": -0.4}}, "shares_within_0.3_eV_of_the_valence_band_top_percent": {"Cl 3p": 84, "Au 5d": 15, "the rest": 1}, "shares_within_0.3_eV_of_the_conduction_band_bottom_percent": {"Cl 3p": 62, "Au 5d": 33, "the rest": 5}, "shares_of_the_highest_filled_state_percent": {"Cl 3p": 88, "Au 5d": 12}, "shares_of_the_lowest_empty_state_percent": {"Cl 3p": 60, "Au 5d": 34, "the rest": 6}}, "structure": {"cell": {"a": 8.536, "b": 6.308, "c": 12.075, "beta": 96.06}, "sites": [["K", "4e", 0.2085, 0.0503, 0.6816], ["Au", "2a", 0, 0, 0], ["Au", "2b", 0.5, 0, 0], ["Cl", "4e", 0.0995, 0.5492, 0.6831], ["Cl", "4e", 0.1334, 0.7035, 0.9512], ["Cl", "4e", 0.3276, 0.2415, 0.4286], ["Cl", "4e", 0.492, 0.6589, 0.3281]], "relaxed_in": "r²SCAN+rVV10", "starting_structure": "a calculated one from the Materials Project"}, "ground_state": {"method": "r²SCAN+rVV10", "program": "our DFT code", "energy_above_hull_meV_per_atom": 0, "magnetic_order": "none"}, "notes_on_the_results": {"notes": ["The highest energy at which K 3p holds most of the states is −11.39 eV, and the next band begins 5.55 eV above that.", "The remaining notes are on the crystal's structure and ground state.", "The crystal's relaxation began in space group Pc with 24 atoms in the primitive cell, and ended within 0.03 Å of the higher symmetry of space group P2_1/c."]}, "run_times": {"this_property": ["Our DFT code, r²SCAN+rVV10 single point with density of states (24 atoms, 36 k-points, 315-point k-mesh for the density of states): 80 s on 16 vCPUs (AMD EPYC)."]}}